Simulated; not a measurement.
{"formula": "LaPt9In2", "space_group": "R-3m", "property": "optical response and colour of a metal", "method": {"name": "r²SCAN", "program": "dft", "known_error": "In our tests on 21 metals, its reflectance near 633 nm missed the measured one by 4 percentage points in the median, but by 19 to 28 in copper, TiN and AuAl₂, and in an earlier test by 38 in VN."}, "notes": ["The spectrum is that of independent particles, without local fields or spin–orbit coupling. The free electrons' damping isn't calculated, but taken as 0.1 eV. The transitions between bands are smeared by 0.1 eV, and their lifetimes, which would smooth peaks and dips, are left out.", "A reflectance is a flat surface's at normal incidence, and the colour is that of its mirror reflection in daylight. They and ε are means over polarisations. The film is free-standing and has that mean ε, and the sunlight is AM1.5G. The sphere is far smaller than the wavelength, and a value for a range is a mean over photon energy.", "r²SCAN misplaces the f levels of La, so the transitions from or to them are unreliable.", "The lowest plasmon is taken as the first energy at which ε₁ rises through zero with an ε₂ under 2, or under 5 if that zero is sharp. The strongest peak of energy loss can lie far higher. Over 8 eV ε₁ often grazes zero, so the plasmon can be many eV wide, and another zero could have counted. Its energy hasn't been tested against measurement."], "values": {"unscreened_plasma_energy_of_free_electrons_eV": 2.91, "least_unscreened_plasma_energy_over_polarisations_eV": 2.55, "polarisation_of_plasmon_and_onset": "across c", "lowest_plasmon_eV": 12.25, "interband_onset_eV": null, "reflectance_percent": {"450 nm": 59, "550 nm": 63, "633 nm": 67, "650 nm": 68}, "permittivity_at_633_nm": {"ε1": -6.9, "ε2": 32}, "interband_ε2": {"0.5 eV": 80, "0.75 eV": 58, "1 eV": 54, "1.25 eV": 40, "1.5 eV": 36, "2 eV": 30, "3 eV": 16, "5 eV": 7.4}, "plasmonic_quality_−ε1/ε2_at_633_nm": 0.22, "colour_CIELAB": {"L*": 84, "a*": 1, "b*": 4, "C*": 4}, "sunlight_absorbed_by_an_opaque_piece_percent": 36, "daylight_through_a_10_nm_film_percent": 16, "width_of_hyperbolic_range_eV": 0.0, "absorption_of_a_small_sphere_in_water_um2_per_um3": {"400 to 700 nm": 13, "700 to 1350 nm": 3.1}, "mean_interband_ε2_from_800_to_2500_nm": 52}, "structure": {"cell": {"a": 5.421, "c": 25.827}, "sites": [["La", "3a", 0, 0, 0], ["Pt", "3b", 0, 0, 0.5], ["Pt", "6c", 0, 0, 0.3333], ["Pt", "18h", 0.1641, 0.8359, 0.2474], ["In", "6c", 0, 0, 0.142]], "relaxed_in": "r²SCAN", "starting_structure": "a calculated one from the Alexandria database"}, "ground_state": {"method": "r²SCAN", "program": "dft", "energy_above_hull_meV_per_atom": 105, "magnetic_order": "none"}, "notes_on_the_results": {"notes": ["The free electrons' plasma energy is 2.91 eV (3.1 across c and 2.5 along c). The plasmon is given for light polarised across c, where the crystal conducts best. That polarisation's ε₁ first rises through zero at 0.86 eV, but with an ε₂ of 39 that is too damped to count as a plasmon. The lowest zero that is sharp, or has little loss, is the plasmon at 12.25 eV.", "For light polarised across c, the ε₂ of the transitions between bands is already over 1 at 0.3 eV, the lowest energy that is looked at, so no onset is given. A clear window, in which it stays under 1 just above the plasmon, is looked for only where the plasmon lies under 5 eV.", "At 633 nm, depending on the polarisation, it reflects 64% across c and 73% along c, a contrast of 10 points by the unrounded values.", "The absorption of a small sphere of it in water has no strong, clear peak between 0.5 and 5 eV, but rises to 71 μm² per μm³ by 5 eV. The sphere's plasmon needs ε₁ near −3.5 and a small ε₂.", "From 0.97 eV to 1.89 eV, ε₁ is negative for one polarisation and positive for another, and that is the widest of several such stretches. But to count as hyperbolic it has to be larger in size than ε₂ in both, and no such range is 0.05 eV wide. Within that stretch it comes nearest at 1.52 eV, where ε is 21 + 33i across c and −27 + 43i along c."]}, "run_times": {"this_property": ["r²SCAN single point with independent-particle optics (12 atoms, 256 k-points, 223 bands, k·p interpolation between the k-points): 5.0 min on 4 vCPUs (Intel Xeon)."]}}